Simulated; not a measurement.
{"formula": "CsNa2Cd2Cl7", "space_group": "I4/mmm", "property": "spin–orbit splittings at the band edges", "method": {"name": "r²SCAN with spin–orbit coupling", "program": "dft", "known_error": "In our tests on 11 semiconductors with no atom heavier than tellurium, r²SCAN's split-off energies were typically 5% under the measured ones (in Carrier and Wei, arXiv:cond-mat/0403409), while its gaps are usually too narrow, and its spin splittings have had only one test against measurement (Sakano et al., arXiv:1205.3005)."}, "notes": ["The bands, and so the gap, were made self-consistent with spin–orbit coupling, with no atom moved.", "The crystal has an inversion, which with time reversal keeps every level twofold, so no band's spins are split.", "Coordinates of k are in the reciprocal axes of the conventional cell.", "The remaining notes are on the crystal's structure and ground state.", "The gap of a halide in r²SCAN+rVV10 is typically 25 to 35% too narrow, by our tests."], "structure": {"cell": {"a": 5.35, "c": 21.428}, "sites": [["Cs", "2a", 0, 0, 0], ["Na", "4d", 0, 0.5, 0.25], ["Cd", "4e", 0, 0, 0.3806], ["Cl", "2b", 0, 0, 0.5], ["Cl", "4e", 0, 0, 0.2603], ["Cl", "8g", 0, 0.5, 0.1195]], "relaxed_in": "r²SCAN+rVV10", "starting_structure": "a calculated one from the Alexandria database"}, "values": {"r²SCAN_gap_without_the_coupling_eV": 3.14, "r²SCAN_gap_with_the_coupling_eV": 3.14, "valence_top_at": "zone-boundary point k = (0.5, 0.5, 0)", "conduction_bottom_at": "Γ", "valence_spin_splitting_meV": 0, "valence_spin_splitting_coefficient_α_eV_Å": 0, "conduction_spin_splitting_meV": 0, "conduction_spin_splitting_coefficient_α_eV_Å": 0}, "ground_state": {"method": "r²SCAN+rVV10", "program": "dft", "energy_above_hull_meV_per_atom": 18, "magnetic_order": "none"}, "notes_on_the_results": {"notes": ["Without the coupling, neither edge is a threefold level that lies clear of the other bands, so no split-off energy is given."]}, "run_times": {"this_property": ["r²SCAN single point, 2 runs (12 atoms): 10 s (36 k-points) and 15 s (147 k-points) on 4 vCPUs (Intel Xeon).", "r²SCAN single point with band energies, 2 runs (12 atoms, 36 k-points): 13 s (bands at 27 k-points) and 17 s (bands at 50 k-points) on 4 vCPUs (Intel Xeon).", "r²SCAN+SOC single point with band energies (12 atoms, 36 k-points, with a search for the band edges over many further k-points): 10 s on 16 vCPUs (Intel Xeon).", "Together these used 6.3 vCPU-minutes."]}}